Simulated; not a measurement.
{"formula": "NaSbSeS", "space_group": "R3m", "property": "effective masses", "method": {"name": "r²SCAN without spin–orbit coupling or phonons, as the bare bands' conductivity masses, averaged over each edge's carriers at 300 K", "program": "The DFT code and BoltzTraP2 26.3.1", "known_error": "In our tests against HSE06 with spin–orbit coupling, r²SCAN's mean masses were 8% off for the electrons of 12 semiconductors and 13% off for the holes of nine, which were mostly too light."}, "notes": ["A carrier's mass is the harmonic mean over directions.", "The distance to the next band is the least at one k-point, among the states within 0.1 eV of the edge.", "Spin–orbit coupling on its heavy atoms can change the masses markedly.", "Coordinates of k are in the reciprocal axes of the conventional cell.", "The remaining notes are on the crystal's structure and ground state.", "With spin–orbit coupling a gap in r²SCAN is usually too narrow, so it needn't be nearer the real one than the gap without."], "caution": "Some of these results are doubtful; see the notes after them.", "structure": {"cell": {"a": 4.042, "c": 20.616}, "sites": [["Na", "3a", 0, 0, 0], ["Sb", "3a", 0, 0, 0.4914], ["Se", "3a", 0, 0, 0.2391], ["S", "3a", 0, 0, 0.7499]], "relaxed_in": "r²SCAN", "starting_structure": "a calculated one from the Alexandria database"}, "values": {"electron_mass_mₑ": 0.24, "electron_masses_by_direction_mₑ": {"in the ab plane": 0.17, "along c": 1.7}, "electron_density_of_states_mass_mₑ": 0.34, "effective_density_of_conduction_states_at_300_K_per_cm3": 4.9e+18, "conduction_bottom_at": "zone-boundary point k = (0, 0, 1.5)", "distance_to_the_next_conduction_band_eV": 1.13, "hole_mass_mₑ": 0.9, "hole_masses_by_direction_mₑ": {"in the ab plane": 0.7, "along c": 2.1}, "hole_density_of_states_mass_mₑ": 5.7, "effective_density_of_valence_states_at_300_K_per_cm3": 3.4e+20, "valence_top_at": "near k = (0.18, 0.18, 0)", "distance_to_the_next_valence_band_eV": 1.08}, "ground_state": {"method": "r²SCAN", "program": "dft", "energy_above_hull_meV_per_atom": 52, "magnetic_order": "none"}, "notes_on_the_results": {"notes": ["HSE06 puts a band edge in another valley, so the masses may differ from these.", "The remaining notes are on the crystal's structure and ground state.", "Without spin–orbit coupling, a narrow gap in r²SCAN of a compound of Sb, Te, Hg or Tl can be too wide as well as too narrow."]}, "run_times": {"this_property": ["r²SCAN single point with band energies, 7 runs (4 atoms, 108 k-points): from 6 s (bands at 1 k-point) to 20 s (bands at 320 k-points) on 4 vCPUs (Intel Xeon), summing to 90 s.", "BoltzTraP2, band interpolation and Boltzmann transport (4 atoms, 2 bands, 816 irreducible k-points): 34 s on 4 vCPUs (AMD EPYC).", "Together these used 8.3 vCPU-minutes."]}}